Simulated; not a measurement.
{"formula": "Cs3HgMn2Cl9", "space_group": "R-3m", "property": "magnetic ground state among collinear orders", "method": {"name": "r²SCAN+U+rVV10 (U = 1.7 eV on Mn)", "program": "dft", "known_error": "On oxides and halides with a U in our tests, it told rightly whether a magnet has a net moment or is an antiferromagnet in 158 of 184, missed measured ordered moments by 0.3 μB on average, and gave an order to 10 of 11 that really have none. Its competing phases and elements may have used any of our builds. Put on one zero, their energies agreed within 0.13 meV per atom in nine of ten, but about one magnetic run in fifty ended in another state."}, "notes": ["The moments are spins alone, and a site's is that within a sphere whose radius is about 0.4 of its atom's shortest bond.", "The values with spin–orbit coupling rest on a further run, with no atom moved and the spins started along c. All the others leave it out.", "In our tests on five chlorides and bromides, the gap in r²SCAN with a U was up to 1.5 eV too narrow."], "caution": "Some of these results are doubtful; see the notes after them.", "values": {"magnetic_order": "antiferromagnetic", "kind_of_order_is_decided_in_this_method": true, "net_moment_μB_per_formula_unit": 0.0, "site_moments_μB": {"Mn": [4.47, -4.47]}, "with_spin_orbit": {"sizes_of_spin_moments_μB": {"Mn": 4.47}}, "without_it_on_the_same_k_points": {"sizes_of_spin_moments_μB": {"Mn": 4.47}}, "list_of_orders": [{"order": "spins opposed in all of the Mn–Mn pairs at 5.04 Å and none at 6.45 Å", "energy_meV_per_magnetic_atom": -20}, {"order": "the ground state's order (spins opposed in all of the Mn–Mn pairs at 5.04 Å and all at 6.45 Å)", "energy_meV_per_magnetic_atom": -20}, {"order": "spins opposed in 2/3 of the Mn–Mn pairs at 5.04 Å and none at 6.45 Å", "energy_meV_per_magnetic_atom": -14.2}, {"order": "spins opposed in 2/3 of the Mn–Mn pairs at 5.04 Å and all at 6.45 Å", "energy_meV_per_magnetic_atom": -14.2}, {"order": "parallel spins", "energy_meV_per_magnetic_atom": 0}]}, "structure": {"cell": {"a": 7.252, "c": 27.785}, "sites": [["Cs", "3a", 0, 0, 0], ["Cs", "6c", 0, 0, 0.2207], ["Hg", "3b", 0, 0, 0.5], ["Mn", "6c", 0, 0, 0.3839], ["Cl", "9e", 0.5, 0, 0], ["Cl", "18h", 0.164, 0.836, 0.5606]], "relaxed_in": "r²SCAN+U+rVV10 (U = 1.7 eV on Mn)", "starting_structure": "a calculated one, made by putting other elements into a structure from the Materials Project or the Crystallography Open Database and relaxing it with the learned potential PET-OMat"}, "ground_state": {"method": "r²SCAN+U+rVV10", "program": "dft", "energy_above_hull_meV_per_atom": 9}, "notes_on_the_results": {"notes": ["By their coarse meshes of k-points, the list's energies can be several meV off.", "Spins are opposed in all of the Mn–Mn pairs at 5.04 Å and in all at 6.45 Å. The spins form alternating (001) layers, 2.8 to 6.5 Å apart. The pairs that Cl bridges at over 140° are Mn–Cl–Mn at 5.04 Å (180°), all opposed.", "This is the lowest state found from eight collinear starts. The list's distances and energies, per Mn, are from rougher runs with fewer k-points, on the structure relaxed from parallel spins. With the full k-points, and relaxed only where that promised a gain, this state lies 20 meV per Mn below parallel spins. Relaxing this order promised next to no gain, so its structure is the one to which the parallel start relaxed. The list leaves out further states, from −7.6 up."]}}